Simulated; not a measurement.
{"title": "The residual resistivity of LuSi (CrB type) with vacancies on sites of Lu, 6.2 for each 100 of all its sites, which is 12% of its Lu sites", "composition, at.%": {"Lu": 46.7, "Si": 53.3}, "the perfect crystal": "LuSi (CrB type), Cmcm (63)", "series": ["The residual resistivity of LuSi (CrB type) with vacancies on sites of Lu", "The residual resistivity of LuSi (CrB type) with defects, about 6 for each 100 of all the crystal's sites", "The residual resistivity of silicides with vacancies on sites of the other element, about 6 for each 100 of all the crystal's sites"], "method": "The Kubo–Greenwood formula, summed by our own script on the levels and velocities of plane-wave PAW DFT in VASP 6.6.1, in r²SCAN, PBEsol and LDA, all on structures that PBEsol relaxed at 400 eV on 2×2×2 k-points. Each method has one self-consistent run on each cell, on 8 other inequivalent k-points, at 400 eV, with a Gaussian smearing of 0.1 eV and the PBE PAW datasets Si and Lu_3. The runs have no spin, and no moments were tried. A periodic cell conducts perfectly by itself, so each one's conductivity, as a mean over directions, was summed with an added scattering rate η of 0.1 to 0.5 eV (a Lorentzian's half width), and fitted to 1/(ρ + aη) + cη. The result is the cells' mean ρ, and the extrapolation is our own. The atoms are at rest, so it leaves out phonons, as well as grain boundaries, surfaces, spin–orbit coupling and localisation beyond the cell.", "structures found by": "Three supercells of different shapes each had 96 Lu and 96 Si sites. In each, 12 random Lu atoms were taken out. Each cell was shaken and relaxed on the learned potential PET-MAD, and PBEsol then relaxed its atoms and its cell. The disorder is frozen in, and wasn't annealed. We didn't calculate whether the crystal would hold so much, or would hold it in this form, so a real film may instead have other defects, clusters or a second phase.", "our tests": "We compared about 680 of our results with about 3 defects for each 100 sites, in PBEsol, with the dilute limit by another method and program, which they needn't match exactly. In hosts with ample carriers, about 530 defects with no spin gave a median of 0.99 times that limit, with four fifths between 0.78 and 1.22 times, and all between 0.3 and 2.5. Another 70 weak scatterers, whose limit is under 5 µΩ·cm, gave 0.8 to 2.3 times, and 34 that were run with spin 0.2 to 1.9. In semimetals and other hosts with few carriers, 46 gave 0.1 to 3.3 times. That leaves out the cases that we call unresolved and ten whose guests lay in another place, and no larger amount was compared. The functionals share these errors, so their spread is no bound on them.", "lab check": "This method narrowly passed its lab check on crystals. r²SCAN (or PBEsol, for three with moments) was off by a factor of 1.32 on average, where our limit for passing is 1.35, against the measured residual resistivities of 21 crystals with 2 to 26% of vacancies or solutes. It gave 0.6 to 1.3 times the measured value, but 3.5 times for one nitride whose perfect crystal is unstable. It put in the right order all ten pairs that differ only in amount, and whose measured values differ by over 20%. None had interstitials or exchanged atoms, and none was of NiAl, TiN, Ru, Mo, Rh or Ir.", "results": {"r²SCAN": {"the residual resistivity, in µΩ·cm": 129, "the same from each cell alone, µΩ·cm": [158, 111, 119], "the same from η of 0.2 to 0.6 eV, µΩ·cm": 145, "the same for the perfect crystal, which should give zero, µΩ·cm": 1.0, "states at the Fermi level, per eV and atom": 0.43, "the perfect crystal's states there": 0.41}, "PBEsol": {"the residual resistivity, in µΩ·cm": 128, "the same from each cell alone, µΩ·cm": [157, 115, 113], "the same from η of 0.2 to 0.6 eV, µΩ·cm": 142, "the same for the perfect crystal, which should give zero, µΩ·cm": 1.5, "states at the Fermi level, per eV and atom": 0.48, "the perfect crystal's states there": 0.45}, "LDA": {"the residual resistivity, in µΩ·cm": 130, "the same from each cell alone, µΩ·cm": [158, 117, 114], "the same from η of 0.2 to 0.6 eV, µΩ·cm": 144, "the same for the perfect crystal, which should give zero, µΩ·cm": 1.6, "states at the Fermi level, per eV and atom": 0.49, "the perfect crystal's states there": 0.45}}, "the methods' range, as % of their mean": 2, "the resistivity over the number of defects for each 100 of all the sites, µΩ·cm": {"r²SCAN": 21, "PBEsol": 20, "LDA": 21}, "each element's rough share of the states at the Fermi level within the atoms' spheres, in r²SCAN, %": {"Lu": 85, "Si": 15}, "the relaxed cells, in PBEsol": {"density, g/cm³": 7.75, "the perfect crystal's density, g/cm³": 8.6, "swelling over the perfect crystal with as many sites, % by volume (unsure by 0.5 points or more)": -0.9, "the largest principal strain of any cell against the perfect crystal, at equal volumes, % (unsure by up to 2 points)": 0.4, "rms move of the atoms from their sites, Å": 0.05, "shortest and typical distance from an atom of the first element to the nearest of the second, Å": {"Lu–Lu": [3.37, 3.41], "Lu–Si": [2.8, 2.83], "Si–Si": [2.36, 2.42]}}, "the first cell": {"vectors, Å": [[-14.427, 5.073, -0.012], [-4.13, -10.143, -11.121], [-4.12, -10.166, 11.138]], "atoms, Å": [["Si", -12.38, -5.83, -8.35], ["Si", -16.49, -14.44, 0.96], ["Si", -14.45, -10.99, -0.93], ["Si", -14.41, -9.41, -2.8], ["Si", -14.44, -10.98, 2.8], ["Si", -14.44, -9.43, 0.94], ["Si", -14.45, -10.96, 6.51], ["Si", -14.4, -9.39, 4.66], ["Si", -12.38, -5.81, -4.63], ["Si", -12.37, -4.29, -6.49], ["Si", -12.42, -5.87, -0.93], ["Si", -12.3, -4.3, -2.74], ["Si", -12.4, -5.87, 2.76], ["Si", -12.29, -4.32, 0.89], ["Si", -12.36, -5.84, 6.49], ["Si", -12.35, -4.29, 4.62], ["Si", -16.45, -15.99, -0.9], ["Si", -16.5, -14.42, -2.78], ["Si", -10.32, -0.73, -0.94], ["Si", -14.38, -9.36, 8.32], ["Si", -10.32, -0.79, 2.78], ["Si", -10.33, 0.81, 0.93], ["Si", -14.45, -10.95, -4.65], ["Si", -14.37, -9.37, -6.47], ["Si", -8.3, -5.86, -8.37], ["Si", -12.37, -14.47, 0.92], ["Si", -10.32, -10.95, -4.62], ["Si", -10.37, -9.4, -6.48], ["Si", -10.33, -10.95, -0.93], ["Si", -10.34, -9.38, -2.77], ["Si", -10.31, -10.93, 2.78], ["Si", -10.28, -9.37, 0.89], ["Si", -10.31, -10.95, 6.51], ["Si", -10.34, -9.36, 4.66], ["Si", -6.16, -0.8, -0.9], ["Si", -10.36, -9.4, 8.36], ["Si", -8.24, -5.85, -4.61], ["Si", -8.23, -4.27, -6.5], ["Si", -8.19, -5.8, -0.93], ["Si", -8.3, -4.26, -2.75], ["Si", -8.18, -5.83, 2.75], ["Si", -8.29, -4.28, 0.9], ["Si", -8.19, -5.86, 6.51], ["Si", -8.24, -4.29, 4.63], ["Si", -12.37, -16.02, -0.94], ["Si", -12.37, -14.44, -2.77], ["Si", -6.15, -0.8, 2.76], ["Si", -6.19, 0.74, 0.94], ["Si", -8.29, -16.01, -0.96], ["Si", -8.23, -14.42, -2.78], ["Si", -8.24, -16.01, 2.79], ["Si", -8.23, -14.43, 0.93], ["Si", -4.13, -5.87, -4.63], ["Si", -8.24, -14.43, 4.67], ["Si", -6.18, -10.94, -4.62], ["Si", -6.2, -9.34, -6.49], ["Si", -6.18, -10.96, -0.9], ["Si", -6.23, -9.4, -2.73], ["Si", -6.21, -10.96, 2.78], ["Si", -6.22, -9.39, 0.94], ["Si", -6.14, -10.95, 6.52], ["Si", -6.16, -9.42, 4.64], ["Si", -2.07, -0.78, -0.91], ["Si", -6.19, -9.43, 8.38], ["Si", -4.15, -5.84, -0.9], ["Si", -4.1, -4.28, -2.76], ["Si", -4.15, -5.85, 2.77], ["Si", -4.1, -4.31, 0.93], ["Si", -4.16, -5.87, 6.51], ["Si", -4.09, -4.28, 4.63], ["Si", -6.24, -10.91, -8.38], ["Si", -6.21, -9.34, -10.22], ["Si", -18.54, -10.94, -0.91], ["Si", -18.53, -9.35, -2.78], ["Si", -18.56, -10.96, 2.78], ["Si", -18.54, -9.34, 0.94], ["Si", -14.43, -0.83, -4.63], ["Si", -18.55, -9.36, 4.65], ["Si", -16.46, -5.86, -4.69], ["Si", -16.52, -4.26, -6.49], ["Si", -16.42, -5.86, -0.9], ["Si", -16.52, -4.31, -2.78], ["Si", -16.38, -5.88, 2.76], ["Si", -16.57, -4.31, 0.97], ["Si", -16.5, -5.86, 6.51], ["Si", -16.53, -4.33, 4.61], ["Si", -16.52, -5.85, 10.15], ["Si", -16.47, -4.27, 8.34], ["Si", -14.43, -0.84, -0.92], ["Si", -14.44, 0.73, -2.77], ["Si", -14.42, -0.83, 2.77], ["Si", -14.4, 0.79, 0.91], ["Si", -18.57, -10.94, -4.66], ["Si", -18.57, -9.35, -6.51], ["Si", -16.45, -5.83, -8.31], ["Si", -20.62, -14.44, 0.92], ["Lu", -12.39, -8.68, -8.36], ["Lu", -16.5, -11.61, 0.94], ["Lu", -14.43, -13.86, -0.91], ["Lu", -14.42, -6.55, -2.84], ["Lu", -14.42, -13.86, 2.79], ["Lu", -10.3, -3.62, -4.67], ["Lu", -14.41, -6.54, 4.69], ["Lu", -16.5, -11.6, 4.64], ["Lu", -12.43, -8.72, -0.89], ["Lu", -12.36, -1.45, -2.77], ["Lu", -12.38, -8.72, 2.74], ["Lu", -12.35, -1.46, 0.91], ["Lu", -12.37, -1.44, 4.62], ["Lu", -8.24, 1.46, -0.88], ["Lu", -16.51, -11.58, -2.79], ["Lu", -14.37, -6.51, 8.35], ["Lu", -10.3, -3.66, 2.79], ["Lu", -14.47, -6.47, -10.23], ["Lu", -10.29, -3.64, 6.5], ["Lu", -8.27, -8.74, -8.35], ["Lu", -12.37, -11.62, 0.93], ["Lu", -10.3, -13.83, -4.61], ["Lu", -10.3, -6.53, -6.45], ["Lu", -10.31, -13.83, -0.94], ["Lu", -10.3, -6.49, -2.74], ["Lu", -10.3, -13.79, 2.79], ["Lu", -10.28, -6.47, 0.87], ["Lu", -6.2, -3.63, -4.61], ["Lu", -10.3, -6.51, 4.63], ["Lu", -6.15, -3.69, -0.9], ["Lu", -10.34, -6.53, 8.31], ["Lu", -8.23, -8.71, -4.63], ["Lu", -12.37, -11.54, 4.66], ["Lu", -8.26, -1.38, -2.78], ["Lu", -8.26, -8.71, 2.78], ["Lu", -8.3, -1.44, 0.91], ["Lu", -8.2, -8.72, 6.5], ["Lu", -12.37, -11.55, -6.48], ["Lu", -8.26, -8.74, 10.22], ["Lu", -12.38, -11.56, -2.8], ["Lu", -6.17, -3.68, 2.74], ["Lu", -8.25, -18.9, -0.95], ["Lu", -8.26, -11.55, -2.77], ["Lu", -4.13, -8.7, -8.35], ["Lu", -8.26, -11.55, 0.91], ["Lu", -4.15, -8.72, -4.61], ["Lu", -8.25, -11.58, 4.67], ["Lu", -6.18, -13.79, -4.62], ["Lu", -6.19, -6.49, -6.51], ["Lu", -6.18, -13.79, -0.92], ["Lu", -6.19, -6.52, -2.77], ["Lu", -6.19, -13.8, 2.81], ["Lu", -6.16, -13.8, 6.52], ["Lu", -6.14, -6.54, 4.61], ["Lu", -2.05, -3.62, -0.91], ["Lu", -4.14, -8.71, -0.89], ["Lu", -8.27, -11.59, 8.34], ["Lu", -4.13, -8.77, 6.57], ["Lu", -8.25, -11.58, -6.46], ["Lu", -2.05, -3.63, 2.76], ["Lu", -10.29, -16.67, 0.95], ["Lu", -18.55, -13.8, -0.93], ["Lu", -18.54, -6.51, -2.77], ["Lu", -14.44, -3.68, -8.33], ["Lu", -18.56, -6.45, 0.96], ["Lu", -14.43, -3.7, -4.64], ["Lu", -18.53, -6.46, 4.58], ["Lu", -16.51, -8.72, -4.66], ["Lu", -16.5, -1.42, -6.49], ["Lu", -16.47, -8.72, -0.92], ["Lu", -16.5, -1.45, -2.77], ["Lu", -16.47, -8.72, 2.8], ["Lu", -16.48, -1.46, 0.93], ["Lu", -16.54, -8.72, 6.52], ["Lu", -16.51, -1.46, 4.6], ["Lu", -12.38, 1.45, -0.97], ["Lu", -20.59, -11.58, -2.78], ["Lu", -14.45, -3.73, -0.89], ["Lu", -14.39, -3.72, 2.74], ["Lu", -14.39, 3.66, 0.94], ["Lu", -14.43, -3.65, 6.47], ["Lu", -18.6, -6.48, -6.53], ["Lu", -16.48, -8.71, -8.31], ["Lu", -20.62, -11.58, 0.91]]}, "run_times": ["relaxations with the learned potential PET-MAD, and not DFT, 4 runs (180 to 192 atoms): 26 to 33 s each on 4 vCPUs (AMD EPYC).", "PBEsol relaxation, in VASP, 4 runs (180 to 192 atoms): 2,329 to 3,351 s each on 32 vCPUs (AMD EPYC, Intel Xeon).", "r²SCAN single point with optical matrix elements, in VASP, 6 runs (180 to 192 atoms): 2,667 to 3,736 s each on 32 vCPUs (AMD EPYC, Intel Xeon).", "PBEsol single point with optical matrix elements, in VASP, 6 runs (180 to 192 atoms): 2,036 to 2,996 s each on 32 vCPUs (AMD EPYC, Intel Xeon).", "LDA single point with optical matrix elements, in VASP, 6 runs (180 to 192 atoms): 1,596 to 2,842 s each on 32 vCPUs (AMD EPYC, Intel Xeon)."]}